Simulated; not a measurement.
{"series": "The ions of ZnMe₂₋ₙEtₙ, in the gas", "what_changes": "the number of Me ligands that Et replaces, n", "about": "These values are gathered from the members' own records, and the series may have further members that aren't given here. A pair of members is compared in the methods that have both. The methods disagree on it if two put it in opposite orders, each by more than any stated margin, and it's otherwise too close to tell if one is within that margin. Signs are counted likewise. A percentage is null where the mean size is within the margin. Agreement between methods doesn't show that they're right.", "quantities": [{"quantity": "the vertical ionisation energy, in eV", "methods_and_checks": ["Single points in PySCF, in a triple-zeta basis with diffuse functions (quadruple zeta for CCSD(T)), on ωB97X-D3(BJ) structures, with a shared spin–orbit shift and, unless the value is vertical, zero-point energy. A member may never have been made. The check that follows covers only the members that are marked as within it. On 58 measured vertical ionisation energies of main-group molecules (all closed-shell, and mostly halides, hydrides and organics), ωB97M-V is off by a mean of 0.14 eV (1.3%), which passes the limit of 3% that was set beforehand, as do its trends."], "members": [{"member": "ZnMe2", "note": "It's within the check.", "ωB97M-V": 9.5, "PBE0-D3(BJ)": 9.26, "r²SCAN-D4": 9.19, "B2GP-PLYP-D3(BJ)": 9.39, "CCSD(T)": 9.48}, {"member": "ZnMeEt", "note": "It's within the check.", "ωB97M-V": 9.02, "PBE0-D3(BJ)": 8.77, "r²SCAN-D4": 8.67, "B2GP-PLYP-D3(BJ)": 8.93, "CCSD(T)": 9.04}, {"member": "ZnEt2", "note": "It's within the check.", "ωB97M-V": 8.7, "PBE0-D3(BJ)": 8.4, "r²SCAN-D4": 8.28, "B2GP-PLYP-D3(BJ)": 8.59, "CCSD(T)": 8.71}], "agreement": {"margin": 0.05, "all methods": {"on_each_member's_sign": {"agree": 3, "disagree": 0}, "on_each_pair's_order": {"agree": 3, "disagree": 0}}, "PBE0-D3(BJ) against ωB97M-V": {"on_each_member's_sign": {"agree": 3, "disagree": 0}, "on_each_pair's_order": {"agree": 3, "disagree": 0}, "mean_difference": -0.263, "mean_absolute_difference_as_percent_of_the_mean_size": 2.9, "mean_absolute_difference_in_changes_between_members_as_percent_of_their_mean_size": 7.5}, "r²SCAN-D4 against ωB97M-V": {"on_each_member's_sign": {"agree": 3, "disagree": 0}, "on_each_pair's_order": {"agree": 3, "disagree": 0}, "mean_difference": -0.36, "mean_absolute_difference_as_percent_of_the_mean_size": 4.0, "mean_absolute_difference_in_changes_between_members_as_percent_of_their_mean_size": 13.7}, "B2GP-PLYP-D3(BJ) against ωB97M-V": {"on_each_member's_sign": {"agree": 3, "disagree": 0}, "on_each_pair's_order": {"agree": 3, "disagree": 0}, "mean_difference": -0.103, "mean_absolute_difference_as_percent_of_the_mean_size": 1.1, "mean_absolute_difference_in_changes_between_members_as_percent_of_their_mean_size": 2.5}, "CCSD(T) against ωB97M-V": {"on_each_member's_sign": {"agree": 3, "disagree": 0}, "on_each_pair's_order": {"agree": 3, "disagree": 0}, "mean_difference": 0.00333, "mean_absolute_difference_as_percent_of_the_mean_size": 0.2, "mean_absolute_difference_in_changes_between_members_as_percent_of_their_mean_size": 5.0}}}, {"quantity": "the adiabatic ionisation energy, in eV", "methods_and_checks": ["Single points in PySCF, in a triple-zeta basis with diffuse functions (quadruple zeta for CCSD(T)), on ωB97X-D3(BJ) structures, with a shared spin–orbit shift and, unless the value is vertical, zero-point energy. A member may never have been made. Each ion has the lowest form that any start reached. Other isomers weren't searched for, and may lie lower. The check that follows covers only the members that are marked as within it. On 34 measured adiabatic ionisation energies of main-group molecules (mostly small hydrides, halides and alkyls, and none of Ga, In, Sn or Zn), ωB97M-V is off by a mean of 0.16 eV (1.6%), which passes the limit of 3% that was set beforehand, as do its trends."], "members": [{"member": "ZnMe2", "ωB97M-V": 9.04, "PBE0-D3(BJ)": 8.81, "r²SCAN-D4": 8.74, "B2GP-PLYP-D3(BJ)": 8.92, "CCSD(T)": 9.0}, {"member": "ZnMeEt", "ωB97M-V": 8.47, "PBE0-D3(BJ)": 8.27, "r²SCAN-D4": 8.2, "B2GP-PLYP-D3(BJ)": 8.4, "CCSD(T)": 8.52}, {"member": "ZnEt2", "ωB97M-V": 8.19, "PBE0-D3(BJ)": 7.91, "r²SCAN-D4": 7.81, "B2GP-PLYP-D3(BJ)": 8.09, "CCSD(T)": 8.22}], "agreement": {"margin": 0.05, "all methods": {"on_each_member's_sign": {"agree": 3, "disagree": 0}, "on_each_pair's_order": {"agree": 3, "disagree": 0}}, "PBE0-D3(BJ) against ωB97M-V": {"on_each_member's_sign": {"agree": 3, "disagree": 0}, "on_each_pair's_order": {"agree": 3, "disagree": 0}, "mean_difference": -0.237, "mean_absolute_difference_as_percent_of_the_mean_size": 2.8, "mean_absolute_difference_in_changes_between_members_as_percent_of_their_mean_size": 9.4}, "r²SCAN-D4 against ωB97M-V": {"on_each_member's_sign": {"agree": 3, "disagree": 0}, "on_each_pair's_order": {"agree": 3, "disagree": 0}, "mean_difference": -0.317, "mean_absolute_difference_as_percent_of_the_mean_size": 3.7, "mean_absolute_difference_in_changes_between_members_as_percent_of_their_mean_size": 12.9}, "B2GP-PLYP-D3(BJ) against ωB97M-V": {"on_each_member's_sign": {"agree": 3, "disagree": 0}, "on_each_pair's_order": {"agree": 3, "disagree": 0}, "mean_difference": -0.0967, "mean_absolute_difference_as_percent_of_the_mean_size": 1.1, "mean_absolute_difference_in_changes_between_members_as_percent_of_their_mean_size": 5.9}, "CCSD(T) against ωB97M-V": {"on_each_member's_sign": {"agree": 3, "disagree": 0}, "on_each_pair's_order": {"agree": 3, "disagree": 0}, "mean_difference": 0.0133, "mean_absolute_difference_as_percent_of_the_mean_size": 0.5, "mean_absolute_difference_in_changes_between_members_as_percent_of_their_mean_size": 10.6}}}, {"quantity": "the peak of the total cross section for ionisation by electrons, in Å²", "methods_and_checks": ["The binary-encounter-Bethe (BEB) model, on PySCF's Hartree–Fock orbitals with its threshold moved to DFT's ionisation energy, or on G₀W₀'s levels from ωB97X-D3(BJ). Both have core potentials beyond Ne. On 13 measured peak cross sections of main-group molecules (etchants, CO2 and halides of Si, Ga, Ge and Sn), BEB on Hartree–Fock's levels is off by a mean of 1.54 Å² (20.6%), and it misses the limits that were set beforehand (20% in values, 50% in their differences, and 85% of those with the right sign). On those 13, BEB on G₀W₀'s levels is off by 22.7%, and misses the limits too. On 7 more (alcohols, oxides of nitrogen and C2H2), which are too few to judge, the two are off by 12.5% and 20.6%, or 16.1% and 19.5% with a rough value for SiMe4."], "members": [{"member": "ZnMe2", "BEB on Hartree–Fock's levels": 9.07, "BEB on G₀W₀'s levels": 9.72}, {"member": "ZnMeEt", "BEB on Hartree–Fock's levels": 11.7, "BEB on G₀W₀'s levels": 12.6}, {"member": "ZnEt2", "BEB on Hartree–Fock's levels": 14.4, "BEB on G₀W₀'s levels": 15.6}], "agreement": {"BEB on G₀W₀'s levels against BEB on Hartree–Fock's levels": {"on_each_member's_sign": {"agree": 3, "disagree": 0}, "on_each_pair's_order": {"agree": 3, "disagree": 0}, "mean_difference": 0.917, "mean_absolute_difference_as_percent_of_the_mean_size": 7.8, "mean_absolute_difference_in_changes_between_members_as_percent_of_their_mean_size": 10.3}}}, {"quantity": "the mean static electronic polarisability, in Å³", "methods_and_checks": ["ωB97M-V without its VV10 term, in PySCF, with all electrons in x2c-TZVPPall and diffuse functions. The polarisability is the electronic part alone, from the dipole in small static fields. The check that follows covers only the members that are marked as within it. On 16 measured polarisabilities (of hydrides, halides, three metallocenes and OsO4), ωB97M-V is off by a mean of 0.31 Å³ (3.6%), which passes the limit of 6% that was set beforehand, as do its trends."], "members": [{"member": "ZnMe2", "ωB97M-V": 7.84}, {"member": "ZnMeEt", "ωB97M-V": 9.68}, {"member": "ZnEt2", "ωB97M-V": 11.6}]}]}